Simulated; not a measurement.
{"formula": "Ta14Al", "space_group": "P4_2/mnm", "property": "relaxed structure and formation energy", "method": {"name": "r²SCAN", "program": "dft", "known_error": "On alloys and other crystals with few anions or none in our tests, it missed measured formation enthalpies by 0.05 eV per atom and volumes by 1.5% on average. Its competing phases and elements may have used any of our builds. Put on one zero, their energies agreed within 0.13 meV per atom in nine of ten, but about one magnetic run in fifty ended in another state."}, "notes": ["A learned potential took the relaxation's first steps, and DFT finished it. No distortion of lower symmetry was looked for, except any that an order of spins or orbitals brings, so the crystal may be unstable against one.", "The values with spin–orbit coupling rest on a further run, with no atom moved. All the others leave it out.", "The hull is built from a list of measured and predicted phases of these elements, in the same method. Most of those were relaxed by a learned potential and then loosely by DFT, which in a few left the potential's cell as it was.", "In our tests the cohesive energies of 22 transition metals missed by 0.4 eV per atom on average, and a compound carries its elements' errors in proportion.", "The states at the Fermi level are averaged over about 0.1 eV.", "A label such as Ta1 counts that element's sites, in the structure's order.", "The formation energy is relative to bcc Ta and fcc Al.", "Our list of phases has no other structure of this formula, so none was compared."], "structure": {"cell": {"a": 10.216, "c": 5.225}, "sites": [["Ta", "4f", 0.3939, 0.3939, 0], ["Ta", "8i", 0.0669, 0.7422, 0], ["Ta", "8i", 0.1288, 0.4652, 0], ["Ta", "8j", 0.1844, 0.1844, 0.2507], ["Al", "2a", 0, 0, 0]], "relaxed_in": "r²SCAN", "before_relaxation": {"source": "a calculated one from the Open Quantum Materials Database", "space_group": "P4_2/mnm", "cell": {"a": 10.245, "c": 5.254}, "sites": [["Ta", "4f", 0.394, 0.394, 0], ["Ta", "8i", 0.0668, 0.7422, 0], ["Ta", "8i", 0.1291, 0.465, 0], ["Ta", "8j", 0.1841, 0.1841, 0.2508], ["Al", "2a", 0, 0, 0]]}}, "values": {"formation_energy_eV_per_atom": -0.039, "energy_above_hull_meV_per_atom": 31, "cohesive_energy_eV_per_atom": 7.7, "band_gap_eV": 0.0, "states_at_fermi_level_per_eV_per_atom": 0.7, "unenhanced_sommerfeld_coefficient_mJ_per_K2_per_mol_of_atoms": 1.65, "density_g_per_cm3": 15.59, "volume_Å3_per_atom": 18.18, "magnetic_order": "none", "formation_energy_with_spin_orbit_eV_per_atom": -0.044, "band_gap_with_spin_orbit_eV": 0.0, "states_at_fermi_level_with_spin_orbit_per_eV_per_atom": 0.72, "dimensions_of_bonding": 3, "is_polar": false, "nearest_neighbours_Å": {"Ta–Ta": 2.61, "Ta–Al": 2.72}, "neighbours": {"Ta1": "13 Ta at 2.80 to 3.34 Å and 2 Al at 3.03 Å", "Ta2": "1 Al at 2.72 Å and 11 Ta at 2.76 to 3.06 Å [icosahedron]", "Ta3": "14 Ta at 2.73 to 3.25 Å", "Ta4": "13 Ta at 2.61 to 3.34 Å and 1 Al at 2.97 Å", "Al": "12 Ta (4 at 2.72, 4 at 2.97 and 4 at 3.03 Å) [icosahedron]"}, "lowest_mixture_of_other_formulas": [{"formula": "Ta7Al", "space_group": "F4_132", "share_of_atoms": 0.533, "formation_energy_eV_per_atom": -0.124, "structure_is_from": "our own calculations"}, {"formula": "Ta", "space_group": "P-42_1m", "share_of_atoms": 0.467, "formation_energy_eV_per_atom": -0.01, "lies_below_the_elements_reference": true, "structure_is_from": "the Materials Project"}], "energy_above_that_mixture_meV_per_atom": 31}, "notes_on_the_results": {"notes": ["No lower state came from starting with parallel spins."]}, "run_times": {"relaxation_and_ground_state": ["The learned potential PET-MAD, first guess at the structure, which DFT may not use (30 atoms): 16 s on 4 vCPUs (AMD EPYC).", "r²SCAN single point, 2 runs (30 atoms): 23 s (72 k-points, light settings) and 34 s (24 k-points, spin-polarised) on 4 vCPUs (Intel Xeon).", "r²SCAN single point, 3 runs (30 atoms): from 19 s (160 k-points) to 30 s (72 k-points, spin-polarised, light settings) on 16 vCPUs (Intel Xeon), summing to 74 s.", "r²SCAN relaxation (30 atoms, 72 k-points, 6 steps): 32 s on 16 vCPUs (Intel Xeon).", "r²SCAN single point with band energies (30 atoms, 80 k-points, bands at 72 k-points): 31 s on 16 vCPUs (Intel Xeon).", "r²SCAN single point with density of states (30 atoms, 32 k-points, 256-point k-mesh for the density of states): 28 s on 16 vCPUs (Intel Xeon).", "r²SCAN+SOC single point with density of states (30 atoms, 32 k-points, 256-point k-mesh for the density of states): 70 s on 16 vCPUs (Intel Xeon).", "Together these used 68 vCPU-minutes."]}}